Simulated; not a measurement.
{"material": "amorphous Hf₉₂Nb₈ oxide", "nominal_atomic_percent": {"Hf": 30.26, "Nb": 2.63, "O": 67.11}, "how_its_cells_were_made": "The learned potential PET-MAD-S 1.6 cooled 6 melts of about 100 atoms (starting temperature 4300 to 4500 K) at 94 to 99 K/ps, with its pressure corrected to DFT's, to 45% of their starting temperature, and then to 300 K in a few ps. VASP, in r²SCAN+rVV10 without spin, then relaxed each glass's atoms and volume at 0 K. Springs kept the hot anions from pairing. So fast a quench leaves more disorder than a real glass has, and the composition may really crystallise or unmix.", "cells": 6, "density": {"method": "The volume that VASP's r²SCAN+rVV10 gave after the learned potential's quench.", "known_error": "It was 4% from the measured density (root mean square) in 45 oxide glasses and dense films.", "g_per_cm3": 9.1}, "thermal_conductivity": {"method": "Calculated by the harmonic theory of Allen and Feldman, in r²SCAN+rVV10 without spin, by our plane-wave PAW DFT code. That relaxed each cell's atoms again at its volume, to 0.003 eV/Å, and found its force constants by perturbation theory, at 500 eV and Γ. They were interpolated to 4×4×4 wavevectors, with the long-ranged forces of the Born charges. A mode's diffusivity sums its couplings to the others by the heat flux, and we gave that sum's delta function a Gaussian's standard deviation of 1.1 to 1.2 meV, which is four spacings of the lower half of the modes. The modes have Bose–Einstein statistics, and the structure is frozen at every temperature. Anharmonicity, the long free paths of sound waves, any electrons' heat and a film's interfaces are left out.", "known_error": "It usually reads low, and it failed its check on films. For about 55 bulk oxide glasses at room temperature, it gave a median 0.8 of the measured value, and 0.65 to 1.1 for eight in ten. About a quarter of those were measured as diffusivities, which we multiplied by our own heat capacities. For 19 oxide and nitride films the median was 0.8 too, but that range was 0.5 to 1.6, and it predicted the changes between one laboratory's films no better than assuming none. In–Zn and In–Ga–Zn oxides read 0.45 to 0.75, and no oxide of Hf or Zr could be checked. Other temperatures are nearly unchecked, and the cold values can be much lower still, as Si₃N₄'s was at 100 K.", "numerical_tests": "In tests on three to fourteen oxide cells each, other k-points, a higher cutoff or HSE06 moved the value at 300 K by under 2%. Twice the atoms moved Al₂O₃'s by 2%, and SiO₂'s by −1 ± 8%. VASP's force constants, with our own sum, agreed within 3% in two cells.", "cautions": ["Some of these results are doubtful; see the notes after them."], "at_300_k_w_per_m_k": 0.873, "its_standard_error_over_the_cells": 0.02, "by_cell_at_300_k_w_per_m_k": {"1": 0.942, "2": 0.797, "3": 0.888, "4": 0.826, "5": 0.896, "6": 0.888}, "thermal_diffusivity_at_300_k_mm2_per_s": 0.342, "by_temperature_w_per_m_k": {"100 K": 0.419, "150 K": 0.584, "200 K": 0.711, "250 K": 0.805, "300 K": 0.873, "400 K": 0.959, "500 K": 1.01, "600 K": 1.04}, "notes_on_the_results": {"cautions": ["In cell 4, some interpolated modes away from Γ are imaginary, and are left out."]}}, "minimum_thermal_conductivity": {"method": "Cahill and Pohl's formula, for comparison, with the speeds of sound from Voigt's averages of VASP's r²SCAN+rVV10 elastic constants. For those a learned potential proposed how the ions follow a strain.", "known_error": "For about 75 oxides and nitrides, the value at 300 K was a median 1.0 times the measured one, and 0.7 to 1.6 for eight in ten. Such cells' Young's moduli average about a fifth under the measured ones, so the speeds are probably a tenth low.", "longitudinal_and_transverse_speeds_km_per_s": [4.85, 2.49], "at_300_k_w_per_m_k": 0.92, "at_high_temperature_w_per_m_k": 1.0}, "thermodynamics": {"method": "Our harmonic sums over the same r²SCAN+rVV10 modes of our DFT code, at constant volume.", "known_error": "They weren't checked against measurements. They leave out anharmonicity, expansion, the glass transition and the configurational entropy.", "heat_capacity_j_per_g_k": {"100 K": 0.118, "150 K": 0.175, "200 K": 0.221, "250 K": 0.255, "300 K": 0.28, "400 K": 0.313, "500 K": 0.331, "600 K": 0.342}, "vibrational_entropy_at_300_k_j_per_k_and_mole_of_atoms": 20.1, "zero_point_energy_mev_per_atom": 68.1}, "vibrations": {"method": "Our sums over the same harmonic r²SCAN+rVV10 modes and Allen–Feldman diffusivities of our DFT code, with the cells pooled. A participation ratio is 1 where all atoms share a mode's energy equally.", "known_error": "They weren't checked against measurements. In four cells of various glasses, VASP's wavenumbers agreed within about 5 cm⁻¹ (root mean square). So small a cell describes the lowest band poorly, and overstates a localised mode's participation ratio.", "columns": ["per cent of the modes", "their mean diffusivity in mm²/s", "per cent of the conductivity at 300 K", "their mean participation ratio at Γ", "per cent of the infrared intensity at Γ, by the Born charges of every cell"], "by_wavenumber_per_cm": {"0 to 50": [1.7, 0.826, 5.4, 0.18, 0.1], "50 to 100": [8.1, 0.468, 14.4, 0.24, 0.6], "100 to 150": [10.2, 0.388, 14.8, 0.26, 1.3], "150 to 200": [8.9, 0.342, 11.1, 0.32, 3.2], "200 to 250": [8.4, 0.26, 7.7, 0.35, 6.0], "250 to 300": [7.0, 0.274, 6.4, 0.35, 12.4], "300 to 350": [6.7, 0.314, 6.7, 0.36, 15.6], "350 to 400": [6.6, 0.326, 6.4, 0.35, 12.6], "400 to 450": [6.8, 0.332, 6.3, 0.34, 12.6], "450 to 500": [6.9, 0.303, 5.3, 0.33, 9.1], "500 to 550": [6.7, 0.291, 4.6, 0.31, 8.3], "550 to 600": [5.5, 0.304, 3.5, 0.28, 5.1], "600 to 650": [4.5, 0.314, 2.7, 0.28, 4.4], "650 to 700": [3.4, 0.316, 1.8, 0.28, 2.8], "700 to 750": [3.4, 0.297, 1.5, 0.26, 1.9], "750 to 800": [2.9, 0.213, 0.8, 0.18, 1.8], "800 to 850": [1.9, 0.123, 0.3, 0.11, 1.2], "850 to 900": [0.5, 0.075, 0.0, 0.04, 0.6], "900 to 950": [0.2, 0.015, 0.0, 0.03, 0.2]}}, "dielectric_response": {"method": "Perturbation theory in r²SCAN+rVV10 by our DFT code, on a shifted 2×2×2 mesh, with the ions' part from the harmonic modes at Γ. One soft mode can dominate that part in a cell, so these are medians over every cell.", "known_error": "These weren't themselves checked against measurements. In 356 oxide cells both constants were a median 2% above those of a method in VASP, whose static constant erred by about 25% against measured oxides. That one was 1.6 to 1.8 times too high for five of nine films with much La or Zr, and only 0.4 to 0.6 of the four highest measured constants, those of Nb₂O₅, SrTa₂O₆, LaLuO₃ and a bismuth borate.", "electronic_dielectric_constant": 4.54, "static_dielectric_constant": 20.3, "mean_born_charges_e": {"Hf": 5.08, "Nb": 5.62, "O": -2.52}}, "run_times": ["r²SCAN+rVV10 relaxation, perturbation theory with a field and Allen–Feldman sums in our DFT code, 6 runs (100 to 101 atoms): 801 to 948 s each on 16 vCPUs (AMD EPYC)."]}